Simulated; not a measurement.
{"material": "amorphous Ga₅₅Zn₄₅ oxide", "family": "amorphous oxide semiconductors", "design": {"base": "Ga", "second": "Zn", "second_percent": 45, "third": null, "third_percent": 0, "fourth": null, "fourth_percent": 0}, "nominal_atomic_percent": {"Ga": 24.18, "O": 56.04, "Zn": 19.78}, "method": "One cell of this glass, which learned potentials quenched from the melt and DFT then relaxed. One cell's values scatter about the glass's. Springs kept the hot anions from pairing. So fast a quench leaves more disorder than a real glass has, and the composition may really crystallise or unmix. VASP then calculated the cells in r²SCAN+rVV10 at one k-point, without spin. A cell counts as relaxed if no force is over 0.15 eV/Å. A learned potential proposes how the ions follow a strain or a field, and directions in which it slides are pinned. That can leave one cell's modulus a fifth too high. The moduli are Voigt's averages, an upper bound. Neighbours are counted within 1.32 times the cation's usual distance to its three nearest anions, and their means are over the cations. The mean bond length averages each kind of bond's median. The formation energy is from the elements' crystals and molecules, whose runs had their own cutoff and k-meshes, with no correction. The electrons' responses are plain r²SCAN's. ε∞ is from our DFT code, by perturbation theory on a 3×3×3 mesh, with the cells as VASP had relaxed them. The ions' part of κ is VASP's, with Born charges from a finite field at one k-point. The spectrum is VASP's, of independent electrons on a 3×3×3 mesh, with the empty bands raised by HSE06's shift. Tauc's line is fitted where α is 30,000 to 200,000 per cm, and no gap is given where it ends well below the cells' lowest transitions. The index is at 633 nm, from our DFT code's ε∞, with that spectrum's dispersion.", "check_against_measurements": {"summary": "Against measurements on dense films and bulk glasses of oxides and oxynitrides, this method's mean error, and its root-mean-square error in a change, were: density 1% low and 5% (45 cases); Young's modulus 18% low and 21% (29 cases); index 1% high and 3% (34 cases); dielectric constant κ 3% low and 37% (76 cases); Tauc gap 13% low and 23% (31 cases, and 1 with no value). Over amorphous materials of all sorts, they were 1% high and 2% for 50 bond lengths, and 1% high and 13% for 53 coordination numbers. No formation energy or thermal conductivity was compared. Those cases had ε∞ from VASP's finite field at one k-point, so the index and κ with our DFT code's ε∞ haven't been compared with measurements.", "properties": {"density": {"bar": "met", "least_change_taken_as_resolved": "12%"}, "Young's modulus": {"bar": "missed, with an error in a change of 21% (23% among films), against a bar of 11% and 64% for predicting no change", "least_change_taken_as_resolved": "26%"}, "refractive index": {"bar": "missed, with an error in a change of 4.1% among films, against a bar of 3.5% and 19% for predicting no change", "least_change_taken_as_resolved": "7%"}, "dielectric constant κ": {"bar": "missed, with an error in a change of 37% (45% among films), against a bar of 15% and 90% for predicting no change", "least_change_taken_as_resolved": "57%"}, "mean bond length": {"bar": "missed, with an error in a change of 2.7% among films, against a bar of 2% and 22% for predicting no change", "least_change_taken_as_resolved": "4%"}, "mean coordination number": {"bar": "missed, with an error in a change of 13% (15% among films), against a bar of 10% and 69% for predicting no change", "least_change_taken_as_resolved": "17%"}}}, "atoms_in_the_cell": {"Ga": 24, "O": 56, "Zn": 20}, "density_g_per_cm3": 5.255, "youngs_modulus_gpa": 102.172, "mean_coordination": 4.432, "mean_bond_length_angstrom": 1.932, "formation_energy_ev_per_atom": -1.824, "static_dielectric_constant": 12.017, "refractive_index": 1.958, "bulk_modulus_gpa": 102.487, "shear_modulus_gpa": 38.3, "electronic_dielectric_constant": 3.699, "hse06_gap_between_levels_at_gamma_ev": 3.048, "failures": [], "structure_from_the_learned_potential": {"cubic_cell_side_angstrom": 10.743, "positions_angstrom": {"Ga": [[4.613, 0.243, 1.138], [2.733, 7.601, 2.876], [5.726, 0.214, 4.346], [0.139, 6.274, 4.091], [9.629, 1.159, 7.482], [9.036, 3.976, 5.462], [6.878, 0.095, 9.577], [6.03, 5.14, 6.526], [5.846, 5.034, 9.78], [0.955, 7.376, 0.133], [1.748, 2.372, 7.084], [1.805, 1.773, 1.208], [7.795, 0.203, 1.822], [5.827, 7.543, 4.314], [1.933, 8.088, 7.864], [4.829, 2.653, 6.458], [0.075, 3.443, 9.598], [7.351, 7.574, 8.523], [2.638, 0.07, 3.657], [7.175, 2.899, 0.963], [3.959, 10.67, 6.909], [7.815, 3.035, 8.406], [8.721, 8.58, 0.432], [0.213, 9.829, 2.416]], "O": [[1.592, 3.485, 5.611], [6.424, 9.083, 8.981], [4.931, 2.316, 4.653], [5.175, 6.625, 5.727], [5.992, 3.547, 2.285], [10.025, 7.891, 4.191], [0.657, 0.346, 1.107], [9.15, 10.165, 2.851], [0.594, 8.562, 6.746], [6.353, 0.881, 0.768], [0.333, 5.655, 10.562], [1.991, 9.272, 2.792], [6.552, 3.32, 10.006], [4.163, 4.444, 6.563], [4.104, 4.337, 9.785], [2.307, 1.841, 3.036], [0.657, 3.122, 0.647], [3.482, 1.746, 7.4], [9.111, 4.103, 9.277], [2.004, 6.62, 4.285], [2.351, 6.787, 1.263], [5.104, 0.575, 9.134], [4.554, 7.532, 2.967], [10.704, 5.009, 2.837], [6.255, 3.386, 7.409], [7.253, 4.433, 5.169], [9.571, 2.736, 4.133], [7.205, 1.054, 3.579], [2.907, 10.438, 5.413], [3.523, 9.118, 7.757], [3.491, 1.573, 0.502], [2.259, 6.311, 7.304], [8.446, 7.229, 9.977], [10.553, 1.652, 9.113], [8.955, 10.7, 6.181], [10.417, 8.343, 1.174], [7.3, 8.88, 1.626], [9.091, 2.917, 6.939], [5.652, 0.3, 6.24], [0.614, 1.04, 6.724], [6.584, 9.225, 4.541], [8.503, 10.312, 10.594], [4.395, 9.291, 0.527], [7.958, 7.98, 6.868], [6.419, 5.946, 8.283], [7.222, 6.742, 3.449], [0.542, 0.245, 4.052], [1.408, 3.789, 8.305], [3.053, 4.306, 2.126], [5.691, 6.118, 0.556], [8.708, 1.883, 1.322], [4.446, 0.072, 3.003], [8.254, 4.523, 1.27], [7.935, 1.183, 8.527], [10.095, 5.519, 5.695], [1.658, 8.363, 9.595]], "Zn": [[7.261, 9.784, 6.438], [0.909, 10.123, 5.766], [9.132, 5.52, 10.601], [3.131, 4.904, 8.29], [0.862, 4.99, 6.722], [3.957, 3.061, 3.145], [5.587, 8.021, 1.324], [4.513, 2.317, 9.686], [6.828, 5.397, 2.248], [3.924, 5.465, 1.0], [8.301, 8.374, 3.394], [4.415, 9.36, 9.403], [9.671, 7.914, 6.127], [9.673, 3.468, 2.226], [9.947, 0.865, 10.702], [3.305, 5.995, 5.568], [6.734, 2.945, 4.005], [9.146, 0.715, 4.41], [0.794, 2.292, 4.326], [1.312, 4.894, 1.475]]}}, "structure_relaxed_by_dft": {"cubic_cell_side_angstrom": 10.7, "positions_angstrom": {"Ga": [[4.521, 0.207, 1.113], [2.753, 7.55, 2.847], [5.657, 0.28, 4.34], [0.091, 6.318, 4.148], [9.62, 1.081, 7.5], [9.023, 3.93, 5.425], [6.782, 0.002, 9.563], [6.027, 5.121, 6.469], [5.851, 4.959, 9.695], [0.964, 7.308, 0.093], [1.727, 2.348, 7.129], [1.79, 1.807, 1.206], [7.74, 0.187, 1.807], [5.82, 7.55, 4.304], [1.994, 8.019, 7.776], [4.833, 2.629, 6.383], [0.035, 3.559, 9.608], [7.283, 7.557, 8.511], [2.653, 0.096, 3.707], [7.106, 2.884, 0.925], [4.087, 10.698, 7.131], [7.782, 2.935, 8.335], [8.713, 8.552, 0.419], [0.245, 9.761, 2.456]], "O": [[1.535, 3.416, 5.635], [6.288, 8.888, 9.277], [4.924, 2.298, 4.576], [5.173, 6.63, 5.717], [5.931, 3.53, 2.251], [10.011, 7.982, 4.197], [0.679, 0.334, 1.139], [9.142, 10.146, 2.832], [0.644, 8.552, 6.72], [6.269, 0.791, 0.692], [0.304, 5.579, 10.462], [2.01, 9.22, 2.869], [6.478, 3.202, 9.915], [4.161, 4.42, 6.454], [4.084, 4.328, 9.712], [2.326, 1.854, 3.017], [0.559, 3.126, 0.728], [3.505, 1.859, 7.49], [8.994, 4.13, 9.164], [1.99, 6.565, 4.247], [2.328, 6.718, 1.25], [4.981, 0.425, 8.978], [4.574, 7.432, 2.93], [10.551, 5.116, 2.814], [6.241, 3.368, 7.355], [7.243, 4.406, 5.113], [9.561, 2.716, 4.063], [7.184, 1.047, 3.552], [3.059, 10.573, 5.489], [3.598, 9.001, 7.666], [3.441, 1.549, 0.418], [2.261, 6.253, 7.217], [8.506, 7.233, 9.878], [10.388, 1.756, 9.146], [9.029, 10.557, 6.12], [10.422, 8.295, 1.145], [7.285, 8.834, 1.629], [9.045, 2.783, 6.851], [5.688, 0.454, 6.245], [0.709, 0.889, 6.966], [6.525, 9.251, 4.537], [8.484, 10.28, 10.552], [4.237, 9.184, 0.614], [7.879, 8.134, 6.908], [6.419, 5.913, 8.22], [7.233, 6.716, 3.473], [0.6, 0.267, 4.111], [1.39, 3.797, 8.309], [3.025, 4.233, 2.01], [5.685, 6.068, 0.514], [8.618, 1.873, 1.32], [4.417, 0.076, 2.97], [8.168, 4.509, 1.229], [7.827, 1.04, 8.405], [10.037, 5.47, 5.684], [1.888, 8.208, 9.56]], "Zn": [[7.196, 9.894, 6.416], [1.115, 10.12, 5.809], [9.029, 5.515, 10.53], [3.141, 4.86, 8.193], [0.833, 4.97, 6.716], [3.992, 3.052, 3.047], [5.585, 7.974, 1.255], [4.415, 2.247, 9.526], [6.768, 5.414, 2.232], [3.876, 5.416, 0.873], [8.279, 8.358, 3.381], [4.208, 9.104, 9.457], [9.573, 8.389, 6.091], [9.609, 3.492, 2.19], [9.914, 0.885, 0.024], [3.321, 5.973, 5.494], [6.739, 2.936, 3.953], [9.147, 0.727, 4.373], [0.826, 2.314, 4.26], [1.271, 4.898, 1.559]]}}, "run_times": ["r²SCAN response to a field in our DFT code, 4 runs (98 to 100 atoms): 24 to 26 s each on one H100."]}